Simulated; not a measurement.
{"formula": "PtSBr2", "space_group": "P-1", "property": "refractive index and optical absorption", "method": {"name": "r²SCAN+rVV10 by independent particles, moved to HSE06's gap, without excitons, local fields, phonons or spin–orbit coupling", "program": "dft", "known_error": "In our tests on 54 crystals with direct gaps over 1.2 eV, it missed the refractive index measured below the gap by 3% on average, while Abbe numbers were about a quarter too high, and absorption near the edge was often only half the measured."}, "notes": ["Local fields would lower the index and the absorption most for light polarised perpendicular to its chains. If p, d or f levels of Pt form a band edge, spin–orbit coupling mixes them, which can brighten a weak or forbidden transition, though not one that parity forbids, and can shrink the spread between polarisations.", "The onsets share the error of HSE06's gap. In our tests on nine compounds of Pd, Pt or Ir without moments, none an oxide, fluoride or chloride, HSE06 missed the measured gap by 0.3 eV on average, either way.", "Coordinates of k are in the reciprocal axes of the conventional cell.", "The remaining notes are on the crystal's structure and ground state.", "In our tests on compounds of Rh, Ir, Pd, Pt or Au with oxygen or a halogen, the gap in r²SCAN+rVV10 was typically 30 to 50% narrower than HSE06's, which may itself be too wide."], "caution": "Some of these results are doubtful; see the notes after them.", "structure": {"cell": {"a": 4.119, "b": 7.065, "c": 8, "alpha": 102.91, "beta": 99.1, "gamma": 111.44}, "sites": [["Pt", "2i", 0.0144, 0.2646, 0.001], ["S", "2i", 0.1045, 0.4817, 0.8285], ["Br", "2i", 0.0606, 0.9577, 0.7918], ["Br", "2i", 0.3599, 0.6972, 0.4205]], "relaxed_in": "r²SCAN+rVV10", "starting_structure": "a calculated one from the Alexandria database"}, "values": {"refractive_index_at_long_wavelengths": 2.6, "electronic_permittivity": 6.78, "refractive_index_at_589_nm": 2.93, "refractive_index_at_589_nm_by_polarisation": {"at 28° from a": 2.51, "at 8° from b": 2.9, "at 39° from c": 3.33}, "birefringence_at_long_wavelengths": 0.586, "birefringence_at_589_nm": 0.824, "abbe_number": null, "onset_of_direct_absorption_at_1_per_μm_eV": 2.42, "onset_above_band_gap_eV": 0.08, "onset_of_direct_absorption_at_10_per_μm_eV": 2.8, "direct_absorption_at_589_nm_per_μm": 0, "efficiency_of_an_ideal_solar_cell_0.5_μm_thick_by_direct_absorption_percent": 14.0}, "ground_state": {"method": "r²SCAN+rVV10", "program": "dft", "energy_above_hull_meV_per_atom": 89, "magnetic_order": "none"}, "notes_on_the_results": {"notes": ["Every transition is moved up by 0.70 eV, which makes the least direct gap 2.33 eV, as in HSE06. That is also its band gap.", "The transition across r²SCAN+rVV10's least direct gap, at the zone-boundary point k = (0.5, 0, −0.5), is forbidden or nearly so: its Kane energy 2|p|²/m is under 0.01 eV. The first transition at that point whose mean Kane energy is 1 eV or more lies 0.11 eV higher.", "Some polarisation reaches 1 per μm at 2.38 eV, and at 2.62 eV all of them do, a spread of 0.24 eV. The first polarisation lies at 34° from c and the last at 35° from a, 81° apart.", "Up to 9 eV, the mean ε₂, smoothed by 0.1 eV, has peaks of 11 at 3.6 eV and 7.1 at 7.4 eV.", "The mean index rises by 0.4455 from 656 to 486 nm, for an Abbe number of 4.3, which doesn't count, since the crystal absorbs at or near those wavelengths.", "Sunlight (AM1.5G) offers 8.4 mA/cm² above the band gap of 2.33 eV, of which a film 500 nm thick on a mirror, with no reflection at its front, absorbs 7.5. With only the radiative loss of a perfect absorber with that gap, a film's efficiency would be 14.0%.", "Spin–orbit coupling, which is left out, narrows the least direct gap by 0.07 eV, and may move the onsets by as much.", "The remaining notes are on the crystal's structure and ground state.", "Another structure of this formula, one from our own calculations in space group P-4m2, lies 48 meV per atom below the crystal."]}, "run_times": {"this_property": ["HSE06 single point with band energies (8 atoms, 64 k-points, bands at 4 k-points): 9 s on 16 vCPUs (AMD EPYC).", "r²SCAN+rVV10 single point with independent-particle optics (8 atoms, 84 k-points, 86 bands, k·p interpolation between the k-points): 81 s on 4 vCPUs (Intel Xeon).", "r²SCAN+rVV10 single point with independent-particle optics (8 atoms, 84 k-points, 1 k-point for the optics, 25 empty bands): 43 s on 4 vCPUs (Intel Xeon).", "Together these used 11 vCPU-minutes."]}}